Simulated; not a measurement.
{"material": "Pt₂Sn₃ on Si(110)", "family": "metallic compounds on silicon and germanium", "design": {"semiconductor": "Si", "face": "(110)", "contact": "Pt2Sn3"}, "name": "Pt₂Sn₃ on Si(110)", "semiconductor": "Si", "semiconductor_face": "(110)", "contact": "Pt2Sn3", "contact_structure": "relaxed from COD 1522860", "contact_space_group": "P6_3/mmc", "spin": "none, so any magnetic order is left out", "terminating_element": null, "segregated_element": null, "method": "Periodic cells of alternating semiconductor and contact, each with two interfaces and its own orientation of the contact, which takes the strain. The learned potential PET-MAD chose each cell's endings and arrangement. Our DFT code then relaxed all but the semiconductor's middle in r²SCAN (PAW, 480 eV). A barrier joins r²SCAN's Fermi level to the bulk's HSE06 band edges through the electrostatic potential in that middle, with spin–orbit coupling in the valence edge. It and the interface energy are means of the cell's two interfaces. The interface energy is against the bulk semiconductor and the strained contact, whose strain energy is the learned potential's, at the chemical potentials given, which are in the middle of any range that is left free, and against the pure element for any added atoms. That with no reservoir has each cell at the potentials that favour it least, of those that the two crystals allow. A relaxation has settled once its forces are under 0.12 eV/Å and the next step promises under 0.03 eV, or once they are under 0.35 eV/Å and two steps have gained under 0.03 eV.", "check_against_measurements": {"summary": "This method failed its comparison with measurements on such contacts. Against published barriers of 12 compound contacts on Si and Ge, half of them sputtered nitrides and most with one reading, it was 0.30 eV off (root mean square). The difference between two contacts was 0.36 eV off, which is worse than the 0.26 eV of predicting none, and had the right sign in only 7 of 18 pairs that differ by 0.2 eV or more. Three of the nitrides, including the worst miss, had an amorphous layer at the interface, which the calculation lacks, but it fails without them too. SiGe and interface energies are unchecked. So these values are this method's, and aren't known to be a real contact's.", "properties": {}}, "notes": ["with one cell, the barrier is that of the arrangement found, and another search could give a different one", "every interface is clean and at 0 K; the search lets the outer 3 to 4 Å of each crystal mix, which for a reactive metal can take up most or all of the contact, as that may be only 11 Å thick", "the search is short and can miss the lowest arrangement, and the barriers have no image lowering or band bending", "the k-mesh is shifted to leave out the zone's centre, so states at a band's very edge aren't sampled; a negative barrier means that the Fermi level lies in the band, and its size is rough", "VASP supplied the band edges' small steps from the k-mesh to the true extrema, and the spin–orbit shift"], "electron_barrier_eV": 0.64, "hole_barrier_eV": 0.47, "hse06_band_gap_eV": 1.12, "interface_energy_J_per_m2": 0.36, "interface_energy_with_no_reservoir_J_per_m2": 1.11, "values_are": "means over the cells", "cells_without_a_result": 0, "barrier_standard_error_eV": 0.14, "barrier_standard_error_is": "from the 0.14 eV by which such a contact's cells usually scatter", "chemical_potentials_against_the_elements_eV": {"Si": 0.0, "Pt": -0.73, "Sn": -0.49}, "cells": [{"contact_face": "(0001)", "contact_strains_percent": [1.6, -0.4], "area_angstrom2": 83.7, "formula": "Pt34Si104Sn35", "electron_barrier_eV": 0.64, "hole_barrier_eV": 0.47, "interface_energy_J_per_m2": 0.36, "k_mesh": [4, 4, 1], "largest_force_eV_per_angstrom": 0.086, "relaxation_settled": true, "thickest_mixed_layer_angstrom": 0.0, "contact_atoms": 69, "contact_atoms_over_3.6_angstrom_from_the_semiconductors": 46, "structure_from_the_learned_potential": {"lattice_angstrom": [[-7.693, 0.0, 0.0], [-3.846, -10.879, 0.0], [-3.562, -1.216, 42.08]], "species": ["Pt", "Pt", "Pt", "Pt", "Pt", "Sn", "Sn", "Sn", "Sn", "Sn", "Pt", "Pt", "Pt", "Pt", "Pt", "Pt", "Pt", "Si", "Si", "Si", "Si", "Si", "Si", "Si", "Si", "Si", "Si", "Si", "Si", "Si", "Si", "Si", "Si", "Si", "Si", "Si", "Si", "Si", "Si", "Si", "Si", "Si", "Si", "Si", "Si", "Si", "Si", "Si", "Si", "Si", "Si", "Si", "Si", "Si", "Si", "Si", "Si", "Si", "Si", "Si", "Si", "Si", "Si", "Si", "Si", "Si", "Si", "Si", "Si", "Si", "Si", "Si", "Si", "Si", "Si", "Si", "Si", "Si", "Si", "Si", "Si", "Si", "Si", "Si", "Si", "Si", "Si", "Si", "Si", "Si", "Si", "Si", "Si", "Si", "Si", "Si", "Si", "Si", "Si", "Si", "Si", "Si", "Si", "Si", "Si", "Si", "Si", "Si", "Si", "Si", "Si", "Si", "Si", "Si", "Si", "Si", "Si", "Si", "Si", "Si", "Si", "Pt", "Pt", "Pt", "Pt", "Pt", "Pt", "Pt", "Sn", "Sn", "Sn", "Sn", "Sn", "Pt", "Pt", "Pt", "Pt", "Pt", "Sn", "Sn", "Sn", "Sn", "Sn", "Sn", "Sn", "Sn", "Sn", "Sn", "Pt", "Pt", "Pt", "Pt", "Pt", "Sn", "Sn", "Sn", "Sn", "Sn", "Pt", "Pt", "Pt", "Pt", "Pt", "Sn", "Sn", "Sn", "Sn", "Sn", "Sn", "Sn", "Sn", "Sn", "Sn"], "cartesian_positions_angstrom": [[-4.304, -9.742, -15.982], [-8.152, -7.588, -15.957], [-8.188, -3.24, -15.921], [-4.296, -5.413, -15.846], [-4.325, -1.01, -15.779], [-5.668, -3.248, -14.901], [-5.625, -7.585, -14.63], [-1.643, -1.011, -14.626], [-9.444, -5.437, -14.634], [-9.569, -9.741, -14.555], [-7.138, -10.405, -13.126], [-8.288, -7.818, -13.111], [-4.321, -9.588, -13.102], [-5.126, -5.278, -13.077], [-7.817, -2.719, -13.018], [-5.374, -1.304, -12.997], [-8.992, -5.235, -12.041], [-7.43, -0.643, -11.943], [-10.287, -8.371, -11.875], [-6.792, -6.402, -11.836], [-5.748, -3.355, -11.839], [-6.13, -8.757, -11.749], [-3.488, -6.182, -11.635], [-3.543, -1.235, -11.562], [-1.897, -2.939, -11.545], [-9.705, -9.484, -9.76], [-7.546, -5.462, -9.708], [-0.028, -0.039, -9.659], [-3.911, -0.024, -9.581], [-5.822, -9.581, -9.569], [-5.716, -3.99, -9.564], [-1.819, -4.09, -9.528], [-3.81, -5.362, -9.475], [-9.619, -8.172, -7.777], [-7.686, -6.821, -7.767], [-7.683, -1.336, -7.691], [-5.767, -8.166, -7.701], [-3.846, -1.357, -7.651], [-5.773, -2.677, -7.647], [-1.892, -2.688, -7.633], [-3.841, -6.818, -7.663], [-9.602, -9.497, -5.8], [-5.764, -9.512, -5.767], [-5.78, -4.096, -5.766], [-1.919, -4.091, -5.754], [-7.7, -5.465, -5.804], [-3.848, -5.443, -5.757], [-3.841, 0.016, -5.751], [0.013, 0.025, -5.768], [-7.693, -6.8, -3.846], [-3.846, -6.8, -3.846], [-3.846, -1.36, -3.846], [-7.693, -1.36, -3.846], [-5.77, -2.72, -3.846], [-1.923, -2.72, -3.846], [-5.77, -8.159, -3.846], [-9.616, -8.159, -3.846], [-5.77, -4.08, -1.923], [-1.923, -4.08, -1.923], [-5.77, -9.519, -1.923], [-9.616, -9.519, -1.923], [-3.846, 0.0, -1.923], [0.0, 0.0, -1.923], [-3.846, -5.44, -1.923], [-7.693, -5.44, -1.923], [-3.846, -1.36, 0.0], [-7.693, -1.36, 0.0], [-3.846, -6.8, 0.0], [-7.693, -6.8, 0.0], [-5.77, -8.159, 0.0], [-9.616, -8.159, 0.0], [-1.923, -2.72, 0.0], [-5.77, -2.72, 0.0], [-5.77, -9.519, 1.923], [-9.616, -9.519, 1.923], [-1.923, -4.08, 1.923], [-5.77, -4.08, 1.923], [-3.846, -5.44, 1.923], [-7.693, -5.44, 1.923], [0.0, 0.0, 1.923], [-3.846, 0.0, 1.923], [-3.846, -6.8, 3.846], [-7.693, -6.8, 3.846], [-7.693, -1.36, 3.846], [-3.846, -1.36, 3.846], [-1.923, -2.72, 3.846], [-5.77, -2.72, 3.846], [-9.616, -8.159, 3.846], [-5.77, -8.159, 3.846], [-1.922, -4.08, 5.774], [-5.777, -4.078, 5.777], [-9.629, -9.529, 5.778], [-5.763, -9.519, 5.766], [-0.008, -0.03, 5.816], [-3.846, 0.005, 5.742], [-7.701, -5.424, 5.739], [-3.846, -5.433, 5.784], [-3.83, -1.439, 7.585], [-5.775, -8.085, 7.636], [-7.714, -6.775, 7.644], [-9.62, -8.131, 7.684], [-5.775, -2.734, 7.723], [-3.837, -6.777, 7.73], [-7.717, -1.398, 7.78], [-1.923, -2.781, 7.744], [-3.814, -0.01, 9.377], [-5.825, -9.449, 9.505], [-9.598, -9.588, 9.518], [-7.713, -5.426, 9.552], [-3.918, -10.788, 9.615], [-5.771, -4.128, 9.622], [-3.84, -5.514, 9.734], [-1.972, -4.074, 9.737], [-3.488, -0.926, 11.478], [-7.301, -6.573, 11.542], [-6.054, -8.593, 11.701], [-9.519, -9.214, 11.833], [-6.068, -3.4, 11.853], [-2.298, -2.932, 11.852], [-7.575, -0.127, 11.992], [-3.452, -6.267, 12.009], [-5.545, -1.216, 12.541], [-9.11, -7.129, 12.891], [-4.007, -8.527, 12.875], [-7.55, -9.994, 12.979], [-4.085, -4.198, 13.058], [-8.044, -2.292, 13.066], [-6.976, -5.061, 13.269], [-1.5, -0.033, 14.452], [-1.634, -4.354, 14.474], [-5.196, -6.601, 14.558], [-5.308, -2.295, 14.921], [-9.211, -8.824, 14.94], [-7.904, -6.531, 15.772], [-4.024, -0.07, 15.9], [-4.043, -8.854, 15.896], [-4.003, -4.472, 15.99], [-7.878, -2.28, 15.968], [-6.616, -0.118, 16.896], [-6.579, -8.716, 16.812], [-2.715, -6.627, 16.881], [-6.592, -4.468, 16.868], [-2.708, -2.231, 16.888], [-4.032, -0.052, 18.701], [-4.052, -8.772, 18.721], [-7.892, -6.598, 18.712], [-4.032, -4.42, 18.747], [-7.897, -2.278, 18.77], [-6.58, -0.069, 19.628], [-6.59, -8.76, 19.619], [-2.73, -6.606, 19.654], [-6.578, -4.442, 19.663], [-2.759, -2.228, 19.664], [-5.297, -2.254, 21.041], [-1.459, -0.064, 21.033], [-9.147, -8.783, 21.039], [-5.298, -6.598, 21.049], [-9.151, -4.431, 21.06], [-6.586, -0.097, 22.416], [-6.591, -8.765, 22.411], [-2.749, -6.616, 22.442], [-6.6, -4.419, 22.46], [-2.726, -2.259, 22.445], [-4.044, -0.064, 23.336], [-4.047, -8.811, 23.34], [-7.887, -6.602, 23.383], [-4.055, -4.434, 23.36], [-7.879, -2.246, 23.391], [-6.583, -0.106, 25.227], [-6.568, -8.768, 25.201], [-2.746, -6.642, 25.2], [-6.592, -4.411, 25.258], [-2.727, -2.25, 25.193]]}, "structure_relaxed_in_r2scan": {"lattice_angstrom": [[-7.693, 0.0, 0.0], [-3.846, -10.879, 0.0], [-3.5, -1.036, 42.097]], "species": ["Pt", "Pt", "Pt", "Pt", "Pt", "Sn", "Sn", "Sn", "Sn", "Sn", "Pt", "Pt", "Pt", "Pt", "Pt", "Pt", "Pt", "Si", "Si", "Si", "Si", "Si", "Si", "Si", "Si", "Si", "Si", "Si", "Si", "Si", "Si", "Si", "Si", "Si", "Si", "Si", "Si", "Si", "Si", "Si", "Si", "Si", "Si", "Si", "Si", "Si", "Si", "Si", "Si", "Si", "Si", "Si", "Si", "Si", "Si", "Si", "Si", "Si", "Si", "Si", "Si", "Si", "Si", "Si", "Si", "Si", "Si", "Si", "Si", "Si", "Si", "Si", "Si", "Si", "Si", "Si", "Si", "Si", "Si", "Si", "Si", "Si", "Si", "Si", "Si", "Si", "Si", "Si", "Si", "Si", "Si", "Si", "Si", "Si", "Si", "Si", "Si", "Si", "Si", "Si", "Si", "Si", "Si", "Si", "Si", "Si", "Si", "Si", "Si", "Si", "Si", "Si", "Si", "Si", "Si", "Si", "Si", "Si", "Si", "Si", "Si", "Pt", "Pt", "Pt", "Pt", "Pt", "Pt", "Pt", "Sn", "Sn", "Sn", "Sn", "Sn", "Pt", "Pt", "Pt", "Pt", "Pt", "Sn", "Sn", "Sn", "Sn", "Sn", "Sn", "Sn", "Sn", "Sn", "Sn", "Pt", "Pt", "Pt", "Pt", "Pt", "Sn", "Sn", "Sn", "Sn", "Sn", "Pt", "Pt", "Pt", "Pt", "Pt", "Sn", "Sn", "Sn", "Sn", "Sn", "Sn", "Sn", "Sn", "Sn", "Sn"], "cartesian_positions_angstrom": [[-4.317, -9.934, -16.018], [-8.164, -7.776, -15.99], [-8.201, -3.416, -15.943], [-4.341, -5.572, -15.895], [-4.326, -1.186, -15.846], [-5.661, -3.404, -14.864], [-5.645, -7.724, -14.696], [-1.663, -1.166, -14.661], [-9.496, -5.632, -14.862], [-9.605, -9.926, -14.54], [-7.136, -10.524, -13.225], [-8.297, -7.944, -13.137], [-4.326, -9.644, -13.136], [-5.29, -5.448, -13.023], [-7.86, -2.805, -13.029], [-5.386, -1.424, -12.996], [-9.17, -5.262, -12.342], [-7.422, -0.711, -11.978], [-10.328, -8.396, -11.886], [-7.062, -6.384, -11.812], [-5.849, -3.46, -11.846], [-6.215, -8.832, -11.874], [-3.535, -6.226, -11.648], [-3.541, -1.299, -11.588], [-1.95, -3.048, -11.546], [-9.709, -9.495, -9.777], [-7.593, -5.486, -9.635], [-0.033, -0.059, -9.698], [-3.916, -0.04, -9.631], [-5.824, -9.575, -9.64], [-5.735, -4.04, -9.559], [-1.826, -4.084, -9.474], [-3.802, -5.379, -9.49], [-9.625, -8.185, -7.787], [-7.684, -6.847, -7.72], [-7.697, -1.319, -7.698], [-5.763, -8.19, -7.728], [-3.86, -1.342, -7.665], [-5.787, -2.672, -7.672], [-1.906, -2.676, -7.62], [-3.846, -6.824, -7.668], [-9.606, -9.49, -5.802], [-5.764, -9.513, -5.776], [-5.776, -4.081, -5.779], [-1.926, -4.084, -5.75], [-7.696, -5.455, -5.793], [-3.853, -5.446, -5.762], [-3.847, 0.017, -5.755], [0.014, 0.027, -5.77], [-7.693, -6.8, -3.846], [-3.846, -6.8, -3.846], [-3.846, -1.36, -3.846], [-7.693, -1.36, -3.846], [-5.77, -2.72, -3.846], [-1.923, -2.72, -3.846], [-5.77, -8.159, -3.846], [-9.616, -8.159, -3.846], [-5.77, -4.08, -1.923], [-1.923, -4.08, -1.923], [-5.77, -9.519, -1.923], [-9.616, -9.519, -1.923], [-3.846, 0.0, -1.923], [0.0, 0.0, -1.923], [-3.846, -5.44, -1.923], [-7.693, -5.44, -1.923], [-3.846, -1.36, 0.0], [-7.693, -1.36, 0.0], [-3.846, -6.8, 0.0], [-7.693, -6.8, 0.0], [-5.77, -8.159, 0.0], [-9.616, -8.159, 0.0], [-1.923, -2.72, 0.0], [-5.77, -2.72, 0.0], [-5.77, -9.519, 1.923], [-9.616, -9.519, 1.923], [-1.923, -4.08, 1.923], [-5.77, -4.08, 1.923], [-3.846, -5.44, 1.923], [-7.693, -5.44, 1.923], [0.0, 0.0, 1.923], [-3.846, 0.0, 1.923], [-3.846, -6.8, 3.846], [-7.693, -6.8, 3.846], [-7.693, -1.36, 3.846], [-3.846, -1.36, 3.846], [-1.923, -2.72, 3.846], [-5.77, -2.72, 3.846], [-9.616, -8.159, 3.846], [-5.77, -8.159, 3.846], [-1.918, -4.064, 5.786], [-5.778, -4.07, 5.783], [-9.622, -9.525, 5.786], [-5.766, -9.52, 5.771], [-0.004, -0.022, 5.815], [-3.846, 0.003, 5.74], [-7.701, -5.419, 5.74], [-3.842, -5.422, 5.772], [-3.834, -1.424, 7.594], [-5.782, -8.091, 7.642], [-7.707, -6.763, 7.649], [-9.605, -8.13, 7.693], [-5.777, -2.729, 7.73], [-3.836, -6.793, 7.686], [-7.707, -1.373, 7.789], [-1.918, -2.763, 7.76], [-3.816, 0.006, 9.387], [-5.822, -9.43, 9.53], [-9.574, -9.521, 9.582], [-7.703, -5.438, 9.58], [-3.893, -10.751, 9.629], [-5.754, -4.129, 9.627], [-3.838, -5.526, 9.661], [-1.96, -4.096, 9.728], [-3.478, -0.983, 11.453], [-7.338, -6.598, 11.582], [-6.112, -8.624, 11.75], [-9.434, -9.066, 11.909], [-5.981, -3.412, 11.869], [-2.324, -2.973, 11.82], [-7.622, -0.096, 11.991], [-3.563, -6.341, 11.893], [-5.598, -1.187, 12.46], [-9.23, -6.888, 12.925], [-4.029, -8.568, 12.898], [-7.538, -10.101, 13.013], [-4.059, -4.319, 13.072], [-8.045, -2.332, 13.035], [-6.94, -5.048, 13.286], [-1.438, -0.084, 14.433], [-1.628, -4.347, 14.46], [-5.209, -6.642, 14.558], [-5.247, -2.274, 14.829], [-9.123, -8.804, 14.861], [-7.866, -6.553, 15.811], [-3.95, -0.081, 15.848], [-3.968, -8.854, 15.864], [-3.996, -4.471, 15.963], [-7.828, -2.257, 15.915], [-6.545, -0.11, 16.838], [-6.501, -8.75, 16.801], [-2.7, -6.624, 16.859], [-6.572, -4.453, 16.854], [-2.656, -2.257, 16.845], [-3.981, -0.053, 18.651], [-4.002, -8.769, 18.707], [-7.866, -6.601, 18.662], [-4.03, -4.424, 18.715], [-7.864, -2.267, 18.72], [-6.528, -0.075, 19.583], [-6.556, -8.762, 19.598], [-2.702, -6.586, 19.642], [-6.578, -4.446, 19.652], [-2.737, -2.243, 19.611], [-5.272, -2.248, 21.001], [-1.43, -0.076, 21.008], [-9.121, -8.785, 21.004], [-5.268, -6.6, 21.028], [-9.126, -4.428, 21.04], [-6.598, -0.088, 22.386], [-6.604, -8.744, 22.387], [-2.745, -6.625, 22.442], [-6.587, -4.391, 22.451], [-2.723, -2.259, 22.4], [-4.041, -0.067, 23.298], [-4.05, -8.807, 23.32], [-7.872, -6.576, 23.366], [-4.035, -4.421, 23.338], [-7.879, -2.224, 23.378], [-6.539, -0.106, 25.192], [-6.546, -8.799, 25.165], [-2.71, -6.631, 25.177], [-6.55, -4.391, 25.227], [-2.69, -2.254, 25.159]]}}], "notes_on_the_results": {"notes": ["the search could add or remove atoms at the chemical potentials given, as if from a reservoir, and the interface energy includes what that gained; had the two crystals been their only source, with pure elements left over, the same cells would give 1.11 J/m², or less if those elements reacted in turn"]}, "run_times": ["structure search with the learned potential PET-MAD (173 atoms): 976 s on 16 vCPUs (AMD EPYC).", "r²SCAN relaxation in our DFT code (173 atoms): 434 s on 16 vCPUs (AMD EPYC).", "r²SCAN single point in our DFT code (173 atoms): 5,975 s on 16 vCPUs (Intel Xeon)."]}